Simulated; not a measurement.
{"formula": "Na3MnCr2O6", "space_group": "C2/m", "property": "magnetic ground state among collinear orders", "method": {"name": "r²SCAN+U (U = 1.7 eV on Mn and 1 eV on Cr)", "program": "dft", "known_error": "On oxides and halides with a U in our tests, it told rightly whether a magnet has a net moment or is an antiferromagnet in 158 of 184, missed measured ordered moments by 0.3 μB on average, and gave an order to 10 of 11 that really have none. Its competing phases and elements may have used any of our builds. Put on one zero, their energies agreed within 0.13 meV per atom in nine of ten, but about one magnetic run in fifty ended in another state."}, "notes": ["The moments are spins alone, and a site's is that within a sphere whose radius is about 0.4 of its atom's shortest bond.", "A label such as O1 counts that element's sites, in the structure's order.", "In our tests on oxides, the gap in r²SCAN with a U missed measured ones by 0.5 eV on average, and was about as often too wide as too narrow."], "caution": "Some of these results are doubtful; see the notes after them.", "values": {"magnetic_order": "antiferromagnetic", "kind_of_order_is_decided_in_this_method": true, "net_moment_μB_per_formula_unit": 0.0, "site_moments_μB": {"Mn": [3.4, -3.4], "Cr": [2.41, -2.41], "O1": [0.06, -0.06]}, "list_of_orders": [{"order": "the ground state's order (spins opposed in all of the Cr–Cr pairs at 2.92 Å, all of the Cr–Mn pairs at 2.98 Å, half at 3.02 Å and none of the Mn–Mn pairs at 5.61 Å)", "energy_meV_per_magnetic_atom": -13.0}, {"order": "spins opposed in all of the Cr–Cr pairs at 2.92 Å, all of the Cr–Mn pairs at 2.98 Å, half at 3.02 Å and all of the Mn–Mn pairs at 5.61 Å", "energy_meV_per_magnetic_atom": -12.7}, {"order": "spins opposed in none of the Cr–Cr pairs at 2.92 Å, all of the Cr–Mn pairs at 2.98 Å, none at 3.02 Å and all of the Mn–Mn pairs at 5.61 Å", "energy_meV_per_magnetic_atom": -12.2}, {"order": "Cr opposed to Mn (spins opposed in none of the Cr–Cr pairs at 2.92 Å, all of the Cr–Mn pairs at 2.98 Å, all at 3.02 Å and none of the Mn–Mn pairs at 5.61 Å)", "energy_meV_per_magnetic_atom": -0.2}, {"order": "parallel spins", "energy_meV_per_magnetic_atom": 0}]}, "structure": {"cell": {"a": 5.276, "b": 8.844, "c": 5.616, "beta": 109.24}, "sites": [["Na", "2a", 0, 0, 0], ["Na", "4g", 0, 0.3336, 0], ["Mn", "2d", 0, 0.5, 0.5], ["Cr", "4h", 0, 0.1641, 0.5], ["O", "4i", 0.2193, 0, 0.7108], ["O", "8j", 0.2324, 0.3353, 0.6939]], "relaxed_in": "r²SCAN+U (U = 1.7 eV on Mn and 1 eV on Cr)", "starting_structure": "a calculated one from the Alexandria database"}, "ground_state": {"method": "r²SCAN+U", "program": "dft", "energy_above_hull_meV_per_atom": 22}, "notes_on_the_results": {"notes": ["By their coarse meshes of k-points, the list's energies can be several meV off.", "Spins are opposed in all of the Cr–Cr pairs at 2.90 Å and in all of the Cr–Mn pairs at 2.97 Å. The spins form alternating (110) layers, 1.5 Å apart.", "This is the lowest state found from 13 collinear starts. The list's distances and energies, per Mn or Cr atom, are from rougher runs with fewer k-points, on the structure relaxed from parallel spins. With the two compared states relaxed and with the full k-points, this state lies 17.9 meV per Mn or Cr atom below parallel spins. The list leaves out further states, from −11.9 up.", "In its magnetic order, a distortion strains the crystal by up to 0.6% and shifts atoms by up to 0.02 Å, which is averaged out in the structure that is given. Before that averaging, Mn has 6 O (2 at 1.96, 2 at 2.01 and 2 at 2.18 Å); Cr has 6 O at 1.98 to 2.06 Å.", "The electrons with a U may settle in several states, and this is the lowest that a search found in this cell."]}}